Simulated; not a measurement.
{"formula": "FePt3Cu2", "space_group": "Cmmm", "property": "relaxed structure and formation energy", "method": {"name": "r²SCAN", "program": "our DFT code", "known_error": "On magnetic metals in our tests, it missed measured formation enthalpies by 0.08 eV per atom and volumes by 2% on average. Its competing phases and elements may have used any of our builds. Put on one zero, their energies agreed within 0.13 meV per atom in nine of ten, but about one magnetic run in fifty ended in another state."}, "notes": ["A learned potential took the relaxation's first steps, and DFT finished it. No distortion of lower symmetry was looked for, except any that an order of spins or orbitals brings, so the crystal may be unstable against one.", "The values with spin–orbit coupling rest on a further run, with no atom moved and the spins started along c. All the others leave it out. In our tests on six compounds, our DFT code and VASP differed by 0.01 eV per atom on average in the coupling's effect on the formation energy.", "The hull is built from a list of measured and predicted phases of these elements, in the same method. Most of those were relaxed by a learned potential and then loosely by DFT, which in a few left the potential's cell as it was.", "In our tests the cohesive energies of 22 transition metals missed by 0.4 eV per atom on average, and a compound carries its elements' errors in proportion.", "The states at the Fermi level are averaged over about 0.1 eV.", "A label such as Pt1 counts that element's sites, in the structure's order.", "The formation energy is relative to ferromagnetic bcc Fe, fcc Pt and fcc Cu.", "Our list of phases has no other structure of this formula, so none was compared.", "r²SCAN puts the magnetic metals Cr, Fe and Co too low in energy beside many of their compounds, so one that has been made can seem unstable, most of all where that element is among its competing phases. In our tests, the formation energies of CoSb, Co₂P, Zr₂Co, HfCo₂, FeGe, FeSi and Cr₃Si lay about 0.1 to 0.2 eV per atom above measured ones, but those of Pt's alloys with Cr or Fe (CrPt₃, FePt, FePt₃ and Fe₃Pt) lay about as far below.", "r²SCAN can give a metal moments that are too large, or that the real one lacks, and can choose the wrong order."], "values": {"formation_energy_eV_per_atom": -0.265, "energy_above_hull_meV_per_atom": 14, "cohesive_energy_eV_per_atom": 5.18, "band_gap_eV": 0.0, "states_at_fermi_level_per_eV_per_atom": 0.37, "unenhanced_sommerfeld_coefficient_mJ_per_K2_per_mol_of_atoms": 0.86, "density_g_per_cm3": 15.59, "volume_Å3_per_atom": 13.63, "magnetic_order": "antiferromagnetic", "kind_of_order_is_decided_in_this_method": true, "net_moment_μB_per_formula_unit": 0.0, "formation_energy_with_spin_orbit_eV_per_atom": -0.247, "band_gap_with_spin_orbit_eV": 0.0, "states_at_fermi_level_with_spin_orbit_per_eV_per_atom": 0.38, "dimensions_of_bonding": 3, "is_polar": false, "nearest_neighbours_Å": {"Fe–Pt": 2.61, "Pt–Cu": 2.63}, "neighbours": {"Fe": "8 Pt (2 at 2.61, 4 at 2.62 and 2 at 2.66 Å), 2 Cu at 2.74 Å and 2 Fe at 2.86 Å [cuboctahedron]", "Pt1": "2 Fe at 2.61 Å, 6 Cu (2 at 2.63 and 4 at 2.65 Å) and 4 Pt at 2.79 Å [cuboctahedron]", "Pt2": "3 Fe (2 at 2.62 and 1 at 2.66 Å), 5 Cu at 2.63 to 2.67 Å and 4 Pt (2 at 2.77 and 2 at 2.79 Å) [cuboctahedron]", "Cu1": "8 Pt (4 at 2.63 and 4 at 2.65 Å) and 4 Fe at 2.74 Å [cuboctahedron]", "Cu2": "8 Pt (4 at 2.63 and 4 at 2.67 Å) and 4 Cu at 2.79 Å [cuboctahedron]", "Cu3": "8 Pt (4 at 2.65 and 4 at 2.66 Å) and 4 Cu (2 at 2.75 and 2 at 2.79 Å) [cuboctahedron]"}, "lowest_mixture_of_other_formulas": [{"formula": "FePt2Cu", "space_group": "I4/mmm", "share_of_atoms": 0.667, "formation_energy_eV_per_atom": -0.327, "structure_is_from": "OQMD"}, {"formula": "PtCu", "space_group": "R-3m", "share_of_atoms": 0.333, "formation_energy_eV_per_atom": -0.184, "structure_is_from": "the Materials Project"}], "energy_above_that_mixture_meV_per_atom": 14}, "structure": {"cell": {"a": 3.925, "b": 11.812, "c": 7.058}, "sites": [["Fe", "4i", 0, 0.1619, 0], ["Pt", "4k", 0, 0, 0.2523], ["Pt", "8n", 0, 0.3327, 0.2451], ["Cu", "2b", 0.5, 0, 0], ["Cu", "2c", 0.5, 0, 0.5], ["Cu", "4j", 0, 0.1685, 0.5]], "relaxed_in": "r²SCAN", "before_relaxation": {"source": "a calculated one from the Alexandria database", "space_group": "Cmmm", "cell": {"a": 3.953, "b": 11.869, "c": 7.169}, "sites": [["Fe", "4i", 0, 0.1614, 0], ["Pt", "4k", 0, 0, 0.2528], ["Pt", "8n", 0, 0.333, 0.2437], ["Cu", "2b", 0.5, 0, 0], ["Cu", "2c", 0.5, 0, 0.5], ["Cu", "4j", 0, 0.1697, 0.5]]}}, "run_times": {"relaxation_and_ground_state": ["The learned potential PET-OMat, first guess at the structure, which DFT may not use (12 atoms): 9 s on 4 vCPUs (Intel Xeon).", "Our DFT code, r²SCAN single point, 2 runs (12 atoms): 11 s (72 k-points, spin-polarised) and 14 s (300 k-points, light settings) on 4 vCPUs (AMD EPYC).", "Our DFT code, r²SCAN single point, 17 runs (spin-polarised): from 7 s (12 atoms, 288 k-points, light settings) to 92 s (24 atoms, 150 k-points, light settings) on 16 vCPUs (AMD EPYC), summing to 8.2 min.", "Our DFT code, r²SCAN relaxation, 4 runs (spin-polarised): from 29 s (12 atoms, 240 k-points, 6 steps) to 74 s (24 atoms, 270 k-points, 4 steps) on 16 vCPUs (AMD EPYC), summing to 2.8 min.", "Our DFT code, r²SCAN single point with band energies (24 atoms, 270 k-points, bands at 147 k-points, spin-polarised): 1.7 min on 16 vCPUs (AMD EPYC).", "Our DFT code, r²SCAN single point with density of states (24 atoms, 64 k-points, 512-point k-mesh for the density of states, spin-polarised): 44 s on 16 vCPUs (AMD EPYC).", "Our DFT code, r²SCAN+SOC single point with density of states (24 atoms, 64 k-points, 512-point k-mesh for the density of states): 3.4 min on 16 vCPUs (AMD EPYC).", "Together these used 4.5 vCPU-hours."]}}